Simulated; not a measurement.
{"film": "amorphous In–Ga–Zn oxide (In:Ga:Zn = 2:3:1)", "defect": "one H in an oxygen vacancy", "method": "Plane-wave PAW DFT in VASP 6.6.1, with the potentials In_d, Ga_d_GW, Zn, O and H, at 450 eV, in a periodic amorphous cell of about 72 metal atoms, made self-consistent at the one k-point (¼, ¼, ¼). Each run begins with a rough one in PBEsol, which in a charged cell gives a BRMIX warning, as it starts from neutral atoms. Every run is a single point at a structure that r²SCAN relaxed in our DFT code, in a cell that a learned potential had quenched. A defect's structure is a minimum from a search about one site. It needn't be the lowest there, nor its charge the stable one. The cell has one defect for about 100 O, and a uniform background cancels any charge. Its O are matched to the perfect film's by the least movement, which also names any vacant site, and a distance from the defect is from the nearest of that site and its H. r²SCAN and LAK are meta-GGAs, and HSE06 is a screened hybrid. A shift is a core electron's binding energy, as XPS sees it, less its element's mean in the perfect cell. An initial-state shift has no hole, and is that of the depth of r²SCAN's 1s level, for the metals too. A shift with the hole comes from the cost in total energy of taking an electron from one atom's O 1s, In 3d, Ga 2p or Zn 2p shell and out of the cell, while the valence electrons relax, without spin, and the atoms and the other core electrons are held. That cost less the 1s level's depth is set against its mean over eight O, or two atoms of that metal, drawn at random from the perfect cell, and the difference is added to the initial-state shift. A defect's cell is aligned with the perfect one on the levels of the half of the atoms that lie furthest from the defect. The atoms described are any hydroxyl's O, the nearest metal to any H on metal and, where electrons are trapped, the nearby metal or pair of metals whose spheres gain most s electrons in r²SCAN. Beside an H, those must also match the metals that hold the electrons in our DFT code. If that leaves no O or no metal, the most changed one is added, which is that within 4 Å whose 1s level the defect moves most, up or down. In, Ga and Zn count as bonded to O within 2.65, 2.35 and 2.5 Å, and to H within 2.45, 2.2 and 2.25, and H to O within 1.3.", "film's_making": "The film is modelled by 8 cubic, periodic and stoichiometric cells of 174 atoms, with no surface and no hydrogen of their own. A learned potential cooled each from a melt, at 10 K/ps from 1,900 to 700 K, at no pressure. r²SCAN relaxed the cells to zero pressure, though a cube keeps a shear stress of about 1 GPa, and aged them: it put a vacancy (neutral, and +2) or a proton at each O, or a hydride beside each metal atom, relaxed, undid that and relaxed again, and kept any form that was over 0.04 eV lower with no O–O or metal–metal bond. A wider search can still find lower ones. A sputtered or ALD film isn't made so, and its structure may differ.", "known_errors": "An initial-state shift can have the wrong sign beside a defect: in our first 450 or so defects, r²SCAN's hole added 0.4 to 1.0 eV at a hydroxyl, and took 0.3 to 1.0 eV from a metal with trapped electrons, 0.2 ± 0.1 from a hydride's metal and 0.1 ± 0.2 from an O beside a vacancy. Beside a charged defect that was alone, with no free carriers, the shifts would be roughly 0.2 eV higher for each positive charge and lower for each negative one, which can be 100% of them, and that isn't added. The few drawn atoms leave the zero of the shifts with a hole unsure by about 0.04 eV, or 8% of a shift of 0.5 eV. In five defects' cells, a cutoff of 600 eV or four k-points moved r²SCAN's shifts by at most 0.01 eV, or 2% of their mean size. Between gases, such shifts were within about 5% of those of PySCF with all electrons, though each metal had only two or three gases. No larger cell was tried, and no second code has repeated a film.", "lab_check": "Against hydroxyls' measured O 1s shifts in eight crystalline hydroxides and oxyhydroxides, r²SCAN's were 14% (0.16 eV) off on average, mostly too small, which passes our bar of 25%. LAK's and HSE06's were 12% off. In amorphous InGaZnO₄, ZnGa₂O₄ and ZnAl₂O₄, seven separations of O 1s from a metal's line, less the same in that metal's own oxide, were 92% (0.23 eV) off in r²SCAN, which misses that bar, though the sources themselves scatter by 0.1 to 0.3 eV. The shifts of metal–metal bonds in GaSe and InSe had the right sign and were 33% too small, but are too few for a test. No shift at a vacancy or a hydride was checked.", "series": "XPS shifts: single H atoms in oxygen vacancies in amorphous In–Ga–Zn oxide (In:Ga:Zn = 2:3:1)", "cell": {"name": "cell 8, site 119", "atoms_with_no_defect": "In24 Ga36 Zn12 O102", "side_Å": 12.92, "film's_density_g/cm³": 5.81}, "charge": "+1", "hydrogen_is": "H on metal", "metals_about_the_vacant_site_in_the_perfect_film": "InGaZn", "atoms_within_4_Å_of_the_defect_or_described_below,_by_their_numbers_in_this_cell,_xyz_in_Å": "the vacant site: -0.03 0.36 0.17; H 173: 0.00 0.00 0.00; In 20: 0.62 1.08 -1.26; Zn 71: -1.59 -1.02 -0.35; Ga 48: 1.22 1.43 1.98; O 72: 1.40 2.39 0.34; O 166: 1.24 -0.39 2.26; O 120: -2.19 0.56 -1.55; O 97: -0.69 -1.85 -1.93; O 108: -1.95 -1.15 1.64; O 149: -2.24 1.65 1.61; O 131: 2.10 -2.03 -0.68; O 111: -0.77 3.03 -1.25; In 19: 1.73 -2.23 1.42; In 3: -2.63 2.22 -0.35; O 132: -0.04 -3.15 0.79; O 145: 0.05 0.96 -3.23; O 119: 2.50 0.50 -2.23; Ga 45: 0.86 -2.76 -1.89; O 147: 0.16 2.14 3.31; Ga 26: -1.29 -2.77 2.27; Ga 42: -1.48 2.84 2.79; O 125: -3.26 -1.94 -1.04; Ga 44: -3.05 0.01 2.69; Ga 54: 3.58 -1.06 -1.29; Ga 31: -1.73 0.52 -3.54; O 113: 3.98 0.35 -0.13", "about_this_form": ["The film doesn't go back once this defect is undone, so its changes include a lasting rearrangement."], "atoms": [{"line": "O 1s of atom 108", "is": "the most changed O within 4 Å", "neighbours_(and_how_many_O_each_metal_has)": "Ga at 1.86 Å (5 O), Ga at 1.91 Å (5 O), Zn at 2.03 Å (4 O)", "from_the_defect_Å": 2.8, "in_the_perfect_film": "Ga at 1.90 Å (5 O), Ga at 1.92 Å (5 O), Ga at 1.94 Å (5 O)", "moved_from_there_Å": 0.67, "initial-state_shift_in_r²SCAN_eV": 0.04, "of_which_the_change_from_the_perfect_film_eV": -0.62, "shift_with_the_hole_eV": {"r²SCAN": -0.08, "LAK": -0.08, "HSE06": -0.11}}, {"line": "In 3d of atom 20", "is": "the nearest metal to an H on metal", "neighbours": "O at 2.06, 2.19, 2.21 and 2.39 Å; H at 1.77 Å; nearest metal Zn at 3.18 Å", "from_the_defect_Å": 1.72, "in_the_perfect_film": "O at 2.06, 2.08, 2.14, 2.20 and 2.32 Å; nearest metal Zn at 3.20 Å", "moved_from_there_Å": 0.46, "initial-state_shift_in_r²SCAN_eV": 0.56, "of_which_the_change_from_the_perfect_film_eV": 0.17, "shift_with_the_hole_eV": {"r²SCAN": 0.34, "LAK": 0.38, "HSE06": 0.35}}], "other_atoms_within_4_Å": {"columns": "the atom (and its neighbours), its distance from the defect in Å, its initial-state shift in r²SCAN, and the change in that from the perfect film, in eV", "rows": ["Zn 71 (4 O and 1 H, was 4 O) 1.92 -0.05 0.13", "Ga 48 (4 O, was 5 O) 2.45 0.41 0.06", "O 72 (In3Ga, was In3Zn) 2.49 0.75 0.26", "O 166 (InGa2) 2.56 -0.05 -0.09", "O 120 (In2GaZn) 2.74 -0.32 0.06", "O 97 (InGaZn) 2.77 -0.60 -0.15", "O 149 (InGa2, was InGa3) 2.94 0.13 -0.35", "O 131 (InGa2) 3.00 0.08 -0.10", "O 111 (In3Ga) 3.11 1.07 0.09", "In 19 (5 O) 3.16 0.00 -0.12", "In 3 (5 O) 3.24 0.09 -0.07", "O 132 (In2Ga) 3.25 -0.21 -0.24", "O 145 (InGaZn2) 3.37 -0.14 -0.03", "O 119 (InGa2Zn) 3.39 0.27 -0.07", "Ga 45 (4 O) 3.45 -0.17 -0.09", "O 147 (Ga3) 3.62 0.43 -0.09", "Ga 26 (5 O) 3.80 0.20 -0.21", "Ga 42 (4 O) 3.90 0.11 -0.20", "O 125 (In3Zn) 3.93 -0.54 -0.29", "Ga 44 (5 O) 3.95 0.08 -0.20", "Ga 54 (5 O) 3.95 -0.07 -0.09", "Ga 31 (5 O) 3.98 -0.29 -0.01", "O 113 (InGa2) 4.00 -0.36 0.01"]}, "initial-state_shifts_in_r²SCAN_of_the_cell's_101_O": {"mean_change_from_the_perfect_film_of_the_14_within_4_Å_eV": -0.11, "greatest_eV": {"here": 1.07, "at_the_same_sites_in_the_perfect_film": 0.98}, "number_over_+0.8_eV": {"here": 2, "at_the_same_sites_in_the_perfect_film": 3}}, "rough_addition_to_the_shifts_beside_the_defect_if_it_were_alone,_with_no_background_or_free_carriers,_as_a_point_charge_in_the_film's_calculated_static_permittivity_eV": 0.2, "mean_seconds_for_one_hole_on_16_vCPUs,_with_the_last_two_starting_from_r²SCAN's_orbitals": {"the start in PBEsol": 330, "r²SCAN": 516, "LAK": 636, "HSE06": 3334}, "run_times": ["r²SCAN ground state, with core levels and field gradients, in VASP, 2 runs (174 atoms): 685 to 721 s each on 16 vCPUs (AMD EPYC, Intel Xeon).", "single points with a core hole in r²SCAN, then LAK, then HSE06, in VASP, 2 runs (174 atoms): 4,212 to 5,423 s each on 16 vCPUs (AMD EPYC, Intel Xeon).", "LAK ground state, with core levels and field gradients, in VASP (174 atoms): 927 s on 16 vCPUs (AMD EPYC).", "HSE06 ground state, with core levels and field gradients, in VASP (174 atoms): 3,079 s on 16 vCPUs (AMD EPYC)."]}